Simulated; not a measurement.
{"formula": "MgAl2TiO6", "space_group": "R3", "property": "point defect", "of": {"defect": "Mg vacancy"}, "method": {"name": "HSE06 supercell at one k-point, with the atoms held where r²SCAN left them after a search in PBEsol, and corrected for its size", "program": "VASP 6.6.1, with our DFT code for the band gap and the permittivities, and pydefect 0.10.1 for the correction", "known_error": "This sort of defect wasn't checked systematically, but donors' levels deeper than 0.1 eV were 0.3 eV from measured ones on average, and anion vacancies' 0.5 eV; it binds localised holes less deeply than our study in r²SCAN, by up to 2 eV in the widest gaps."}, "notes": ["Charges from +4 to −2 were calculated, in a supercell of 80 atoms whose images lie 9.8 Å apart. There, at one mean-value k-point, away from Γ, VASP relaxed 56 defect structures with PBEsol, and then, with r²SCAN, the best at each charge that the defect held. A relaxation stops, often at its first step in the second functional, once it is predicted to gain under 4 meV more in the first or 8 meV in the second, and that gain is counted. One that runs out of steps may have up to 50 meV left. The size correction (after Kumagai and Oba) uses a static permittivity of 13.8 to 15.0 by axis.", "VASP then ran HSE06 on six of the defect's structures and on the perfect cell, with the atoms held. Those are the states that were stable in r²SCAN or might become so, and the hybrid hasn't tested any other charge. The valence-band top is the perfect cell's highest level, moved by r²SCAN's step from its k-point to the true top, and the gap of 5.2 eV is HSE06's by our DFT code.", "At a charge of 0 or above, the vacancy's holes can bond the anions around it in many ways. So further starting structures brought those anions together, or moved one towards the empty site. The most promising new structures, if any, were also relaxed in r²SCAN, and count where it finds them clearly lower. A still lower one isn't ruled out.", "Each charge's spin was chosen at a k-point that splits degenerate levels, and in PBEsol unless another came close there, so a higher one may be the true one. Only the nearest neighbours are listed, so longer bonds may be left out.", "In such a compound of Ti, HSE06's gap may be too wide as well as too narrow, and the levels' depths err with it.", "The remaining notes are on the crystal's structure and ground state.", "In a wide-gap oxide of Ti, V, Nb, Ta, Mo or W, the gap in r²SCAN is typically 0 to 15% below the measured edge of absorption, by our tests."], "caution": "Some of these results are doubtful; see the notes after them.", "structure": {"cell": {"a": 4.918, "c": 13.263}, "sites": [["Mg", "3a", 0, 0, 0], ["Al", "3a", 0, 0, 0.2132], ["Al", "3a", 0, 0, 0.7088], ["Ti", "3a", 0, 0, 0.5036], ["O", "9b", 0.03, 0.3474, 0.7814], ["O", "9b", 0.0552, 0.7004, 0.2782]], "relaxed_in": "r²SCAN", "starting_structure": "a calculated one from the Alexandria database"}, "values": {"host_band_gap_eV": 5.24, "stable_charges": null, "transition_levels": [{"charges": "+3/+2", "above_valence_band_eV": null, "below_conduction_band_eV": null}, {"charges": "+2/-1", "above_valence_band_eV": null, "below_conduction_band_eV": null}, {"charges": "-1/-2", "above_valence_band_eV": 1.52, "below_conduction_band_eV": 3.72}]}, "ground_state": {"method": "r²SCAN", "program": "our DFT code", "energy_above_hull_meV_per_atom": 46, "magnetic_order": "none"}, "notes_on_the_results": {"notes": ["As the Fermi level rises through the gap, the defect's charge seems to go from +3 to +2, then −1, then −2. (+3/+2) isn't settled, and came out 0.81 eV above the valence-band top and 4.43 eV below the conduction-band bottom. (+2/−1) isn't settled: at a charge of +1, a further electron may well be held like the one before it, but this method can't show by how much. The charge of +2 may not be stable at all, since the state at a charge of 0 may lie lower. The charge of −1 may not be stable at all, since the state at a charge of +1 may lie lower. (−1/−2) lies 1.52 eV above the valence-band top and 3.72 eV below the conduction-band bottom.", "Counting from the valence-band top, the study from r²SCAN's energies, in the same gap, has (+3/+2) at 0.63 eV; (+2/−1) unsettled at 1.00 eV; (−1/−2) at 1.94 eV. That study's energy at a charge of −1 isn't plain r²SCAN's, whose self-interaction tends to spread a carrier. The trapped hole's energy is taken from its orbital, as calculated in the same structure without that carrier. Not all of that study's levels are settled.", "At a charge of −2, its 6 nearest O (at first 2.00 to 2.16 Å away) move about 0.1 Å outwards. At a charge of −1, with one unpaired electron and 70% of the atoms' spin on one O, its 6 nearest O (at first 2.00 to 2.16 Å away) move about 0.1 Å outwards. At a charge of +2, with two unpaired electrons and 76% of the atoms' spin on two O, one O atom nearby moves 2.1 Å, into the empty site, and then has 1 O at 1.31 Å. At a charge of +3, with one unpaired electron and 80% of the atoms' spin on two O, one O atom nearby moves 2.0 Å, into the empty site, and then has 2 O at 1.33 to 1.42 Å.", "At a charge of +3, HSE06 leaves a force of 1.6 eV/Å, net of any in the perfect cell, on an atom, so that state might gain up to some tenths of an eV by relaxing. With self-interaction taken out, the study in r²SCAN traps a hole 1.94 eV from the valence-band top, at a charge of −1. Methods can differ by half an eV or more on such a carrier, even on one structure.", "These further numbers aren't settled. By HSE06's own states, at +4, +3, +2, −1 and −2, (+2/−1) lies 1.14 eV above the valence-band top."]}, "run_times": {"this_property": ["Our DFT code, r²SCAN single point (10 atoms, 100 k-points): 6 s on 4 vCPUs (Intel Xeon).", "Our DFT code, HSE06 single point with band energies (10 atoms, 4×4×4 k-mesh, bands at 2 k-points): 18 s on 16 vCPUs (Intel Xeon).", "Our DFT code, r²SCAN single point with band energies (10 atoms, 6×6×6 k-mesh, bands at 4 k-points): 11 s on 4 vCPUs (Intel Xeon).", "Our DFT code, r²SCAN DFPT Γ-point phonons, permittivity and Born charges with their ground state (10 atoms, 100 k-points, further k-points of its own for the field's response): 15 s on 16 vCPUs (Intel Xeon).", "pydefect, finite-size charge corrections, 70 runs: 2 to 4 s each on 4 vCPUs, summing to 2.9 min.", "Its runs, timed or not, include those on the perfect crystal, and the semilocal search for the defect's structures."]}}